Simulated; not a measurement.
{"formula": "Cs3SrPu2O9", "space_group": "Cm", "property": "electric field gradients and quadrupole couplings", "method": {"name": "r²SCAN+U (U = 1 eV on Pu)", "program": "dft", "known_error": "In our tests on 74 crystals, none a known magnet or with a U, 83 quadrupole couplings lay typically 10% from the measured ones, but small ones can be far off, and in four salts with nearly degenerate d orbitals Fe's Mössbauer splittings were mostly 1.6 to 3 times too large."}, "notes": ["The gradients are for atoms at rest. Vzz is the tensor's principal value of largest size. A coupling is the size of eQVzz/h, for the isotope's tabulated quadrupole moment Q (Stone, IAEA, INDC(NDS)-0833, 2021). A site's number counts its element's sites in the structure's order.", "Spin–orbit coupling is left out, which can move the gradients at and beside Pu. In our tests it moved some heavy elements' by next to nothing, and Bi's in Bi₂Se₃ by over half.", "The gradients are those of the magnetic state, whose order, uneven filling of the orbitals or slight distortion can give a site a gradient or an asymmetry that the structure's symmetry forbids. Where it makes a site's atoms differ, the largest is given. An NQR line leaves out the hyperfine field of that order, which would split it.", "The remaining notes are on the crystal's structure and ground state.", "With spin–orbit coupling a gap in r²SCAN+U is usually too narrow, so it needn't be nearer the real one than the gap without.", "r²SCAN+U can choose the wrong magnetic order, or give one to a crystal that really has none.", "With a U, an order of the f orbitals can distort a crystal far more than it really does."], "caution": "Some of these results are doubtful; see the notes after them.", "structure": {"cell": {"a": 11.061, "b": 6.261, "c": 7.766, "beta": 90.85}, "sites": [["Cs", "2a", 0, 0, 0], ["Cs", "2a", 0.3309, 0, 0.6826], ["Cs", "2a", 0.6655, 0, 0.3408], ["Sr", "2a", 0.6691, 0, 0.8362], ["Pu", "2a", 0.3337, 0, 0.1846], ["Pu", "2a", 0.9924, 0, 0.5003], ["O", "2a", 0.1933, 0, 0.3268], ["O", "2a", 0.4728, 0, 0.0447], ["O", "2a", 0.8442, 0, 0.6493], ["O", "4b", 0.0703, 0.2178, 0.6447], ["O", "4b", 0.2592, 0.2226, 0.0358], ["O", "4b", 0.4178, 0.2568, 0.3415]], "relaxed_in": "r²SCAN+U (U = 1 eV on Pu)", "starting_structure": "a calculated one from the Alexandria database"}, "values": {"sites": {"Cs1": {"Vzz_1e21_V_per_m2": -2.48, "asymmetry": 0.94, "isotope": "133Cs", "quadrupole_coupling_size_MHz": 0.205, "highest_NQR_line_MHz": 0.04}, "Cs2": {"Vzz_1e21_V_per_m2": 3.33, "asymmetry": 0.05, "isotope": "133Cs", "quadrupole_coupling_size_MHz": 0.276, "highest_NQR_line_MHz": 0.059}, "Cs3": {"Vzz_1e21_V_per_m2": 2.83, "asymmetry": 0.94, "isotope": "133Cs", "quadrupole_coupling_size_MHz": 0.235, "highest_NQR_line_MHz": 0.045}, "Sr": {"Vzz_1e21_V_per_m2": -1.68, "asymmetry": 0.65, "isotope": "87Sr", "quadrupole_coupling_size_MHz": 12.4, "highest_NQR_line_MHz": 1.99}, "Pu1": {"Vzz_1e21_V_per_m2": null}, "Pu2": {"Vzz_1e21_V_per_m2": null}, "O1": {"Vzz_1e21_V_per_m2": 6.96, "asymmetry": 0.01, "Vzz_axis": "towards a neighbouring Pu", "isotope": "17O", "quadrupole_coupling_size_MHz": 4.31, "highest_NQR_line_MHz": 1.29}, "O2": {"Vzz_1e21_V_per_m2": 6.08, "asymmetry": 0.08, "Vzz_axis": "towards a neighbouring Pu", "isotope": "17O", "quadrupole_coupling_size_MHz": 3.76, "highest_NQR_line_MHz": 1.13}, "O3": {"Vzz_1e21_V_per_m2": -2.56, "asymmetry": 0.17, "Vzz_axis": "along b", "isotope": "17O", "quadrupole_coupling_size_MHz": 1.59, "highest_NQR_line_MHz": 0.473}, "O4": {"Vzz_1e21_V_per_m2": 4.69, "asymmetry": 0.91, "Vzz_axis": "towards a neighbouring Pu", "isotope": "17O", "quadrupole_coupling_size_MHz": 2.9, "highest_NQR_line_MHz": 0.779}, "O5": {"Vzz_1e21_V_per_m2": 4.22, "asymmetry": 0.32, "Vzz_axis": "towards a neighbouring Pu", "isotope": "17O", "quadrupole_coupling_size_MHz": 2.61, "highest_NQR_line_MHz": 0.769}, "O6": {"Vzz_1e21_V_per_m2": 7.7, "asymmetry": 0.16, "Vzz_axis": "towards a neighbouring Pu", "isotope": "17O", "quadrupole_coupling_size_MHz": 4.77, "highest_NQR_line_MHz": 1.42}}}, "ground_state": {"method": "r²SCAN+U", "program": "dft", "energy_above_hull_meV_per_atom": 75, "magnetic_order": "ferrimagnetic"}, "notes_on_the_results": {"notes": ["In 10²¹ V/m², Vzz comes out as +44.1 (asymmetry 0.49) at Pu1 and +24.9 (asymmetry 0.91) at Pu2. That isn't given as a value, since the f shell may be partly filled, and this calculation can't be relied on for which of its orbitals are filled.", "By Löwdin's projections, O1's p orbital along the axis of Vzz holds 1.42 electrons, and the two across it 1.59 each on average; O2's p orbital along the axis of Vzz holds 1.43 electrons, and the two across it 1.58 each on average; O6's p orbital along the axis of Vzz holds 1.42 electrons, and the two across it 1.63 each on average. These counts move charge from anions to cations, so they compare only between sites with like neighbours, and to about 0.03 electron. In our tests such counts followed large changes of a gradient, but not always those of about 10%.", "Where the asymmetry is near 1, Vzz's sign and axis say little.", "The remaining notes are on the crystal's structure and ground state.", "The crystal's relaxation began in space group P-3m1 with 15 atoms in the primitive cell, and didn't keep that symmetry.", "The ground state's moments on plutonium are the spins alone, without the orbital moments that spin–orbit coupling brings. The real moments on plutonium, and their order, may be quite different, or they may vanish.", "The electrons with a U may settle in several states, and this is the lowest that a search found in this cell."]}, "run_times": {"this_property": ["r²SCAN+U single point with electric field gradients (15 atoms, 144 k-points, spin-polarised): 1.8 min on 16 vCPUs (Intel Xeon).", "r²SCAN+U single point (15 atoms, 144 k-points, spin-polarised): 62 s on 16 vCPUs (Intel Xeon).", "Together these used 45 vCPU-minutes."]}}